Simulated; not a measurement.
{"formula": "Sc4Ir2Cu", "space_group": "R-3m", "property": "surface energy and work function", "of": {"face": "(0 1 -1 2)", "terminations": ["Cu, with 2 Sc at 0.92 Å beneath it as cut", "2 Sc, with 2 Ir at 0.93 Å beneath it as cut"]}, "method": {"name": "r²SCAN on a slab", "program": "dft", "known_error": "In our r²SCAN tests, work functions were 0.2 eV too low on average and up to 0.7 (37 faces of 16 crystals), and five elements' mean surface energies within 21% of measurement; compounds' are untested."}, "notes": ["The surface stress is rough: in our test on one face of a metal, it went from 0.8 to 1.9 N/m with the mesh and the thickness.", "The cut breaks 17.0 Sc–Sc (3.12 to 3.29 Å), 11.3 Sc–Cu (2.80 to 2.81 Å), 11.3 Sc–Ir (2.73 to 2.82 Å) and 8.5 Ir–Cu (3.16 Å) bonds per nm², for the two new faces together.", "The slab's two sides differ, so its energy and stress are their means, and any pair of numbers is in the order of the terminations.", "The slab is bare and stoichiometric. A learned potential (PET-OMat) chose its cut and starting positions, from which r²SCAN relaxed it, with its middle held. A reconstruction may have been missed, and no other thickness was tried.", "The values leave out spin–orbit coupling."], "structure": {"cell": {"a": 4.538, "c": 21.947}, "sites": [["Sc", "6c", 0, 0, 0.128], ["Sc", "6c", 0, 0, 0.3787], ["Ir", "6c", 0, 0, 0.2525], ["Cu", "3a", 0, 0, 0]], "relaxed_in": "r²SCAN", "starting_structure": "a calculated one from the Alexandria database", "slab": {"atoms": 28, "thickness_A": 14.8, "surface_cell": {"a": 4.54, "b": 7.77, "gamma": 90.0}}}, "values": {"mean_surface_energy_J_per_m2": 1.38, "work_function_eV": [3.36, 2.87], "mean_tensile_surface_stress_averaged_over_directions_N_per_m": 2.8, "outer_atoms_move_out_from_slab_middle_A": [{"Cu": -0.35}, {"Sc": -0.02}]}, "ground_state": {"method": "r²SCAN", "program": "dft", "energy_above_hull_meV_per_atom": 4, "magnetic_order": "none"}, "notes_on_the_results": {"notes": ["Another cut of this face gives 1.36 J/m²."]}, "run_times": {"this_property": ["The learned potential PET-OMat, first guess at the structure, which DFT may not use (7 atoms): 9 s on 4 vCPUs (Intel Xeon).", "The learned potential PET-OMat, screening and relaxations of candidate slabs, 3 runs (at most 112 atoms): from 45 s (1 face) to 2.8 min (14 faces) on 16 vCPUs (Intel Xeon), summing to 4.5 min.", "r²SCAN relaxation in a fixed cell, 4 runs (cell with vacuum): from 8 s (14 atoms, 64 k-points, 4 steps) to 2.7 min (28 atoms, 40 k-points, 6 steps) on 16 vCPUs, summing to 4.8 min.", "r²SCAN single point, 4 runs: from 56 s (14 atoms, 144 k-points, cell with vacuum) to 2.7 min (7 atoms, 1,428 k-points) on 4 vCPUs (Intel Xeon), summing to 7.2 min.", "r²SCAN single point, 4 runs: from 52 s (28 atoms, 84 k-points, cell with vacuum) to 78 s (56 atoms, 42 k-points, cell with vacuum) on 16 vCPUs, summing to 4.2 min.", "Together these used 4.1 vCPU-hours.", "These runs were for 4 cuts of its faces together."]}}